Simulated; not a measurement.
{"formula": "Nb4Cr2Si5", "space_group": "Ibam", "property": "altermagnetism and spin splitting", "method": {"name": "r²SCAN", "program": "dft", "known_error": "Its classing of a given order agreed with a second analysis for all 137 antiferromagnets in our tests, so it is as sure as the calculated order and structure."}, "notes": ["The remaining notes are on the crystal's structure and ground state.", "r²SCAN puts the magnetic metals Cr, Fe and Co too low in energy beside many of their compounds, so one that has been made can seem unstable, most of all where that element is among its competing phases.", "r²SCAN can give a metal moments that are too large, or that the real one lacks, and can choose the wrong order."], "structure": {"cell": {"a": 7.912, "b": 16.273, "c": 4.953}, "sites": [["Nb", "8j", 0.1152, 0.1423, 0], ["Nb", "8j", 0.2446, 0.4357, 0], ["Cr", "8g", 0, 0.3065, 0.25], ["Si", "4a", 0, 0, 0.25], ["Si", "8j", 0.0808, 0.5678, 0], ["Si", "8j", 0.2075, 0.7817, 0]], "relaxed_in": "r²SCAN", "starting_structure": "a calculated one from the Materials Project"}, "values": {"is_altermagnet": false, "largest_spin_moment_within_a_sphere_μB": 2.05, "best_other_order_less_best_altermagnet_meV_per_magnetic_atom": -60}, "ground_state": {"method": "r²SCAN", "program": "dft", "energy_above_hull_meV_per_atom": 21, "magnetic_order": "antiferromagnetic"}, "notes_on_the_results": {"notes": ["In the calculated order, spins are opposed in all of the Cr–Cr pairs at 2.48 Å. The real crystal's pattern can be another.", "It isn't an altermagnet, since a translation takes one spin's atoms to the other's, which makes the two spins' bands the same at every k-point. Of the orders that were searched, the best altermagnet lies 60 meV per Cr higher. That compares the best order of each sort on the structure and k-points of the search's rougher runs, and so leaves out what each gains by relaxing."]}}